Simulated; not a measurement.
{"formula": "CaZn12", "space_group": "I4/mmm", "property": "Bader charges", "method": {"name": "r²SCAN, with Bader's analysis of the density", "program": "our DFT code", "known_error": "In our tests on over 100 crystals, our DFT code's and VASP's mean charges of an element differed by 0.01 e in the median, and by about 0.3 e at most, in perchlorates, where our DFT code's match a calculation with all the electrons."}, "notes": ["Sites are numbered by element in the order of the structure's list, and are given only where an element's atoms differ by 0.05 e or more.", "A Bader charge is not an oxidation state: in a salt it's usually smaller, and in an alloy it also counts how the atoms share the space.", "Our own script averages the atoms' charges, and gives any maximum of the density on a bond between two like atoms of a non-metal or metalloid to those atoms.", "Electrons between the atoms, as in an electride, count as an atom's unless the density has a maximum there."], "structure": {"cell": {"a": 8.84, "c": 5.106}, "sites": [["Ca", "2a", 0, 0, 0], ["Zn", "8f", 0.25, 0.25, 0.25], ["Zn", "8i", 0.355, 0, 0], ["Zn", "8j", 0.2786, 0.5, 0]], "relaxed_in": "r²SCAN", "starting_structure": "a calculated one, made by putting other elements into a structure from the Materials Project or the Crystallography Open Database and relaxing it with the learned potential PET-OMat"}, "values": {"mean_charges_e": {"Ca": 1.34, "Zn": -0.11}, "charges_of_unlike_sites_e": {"Zn1": -0.14, "Zn2": -0.05, "Zn3": -0.15}, "mean_basin_volumes_Å3": {"Ca": 13.7, "Zn": 15.5}}, "ground_state": {"method": "r²SCAN", "program": "our DFT code", "energy_above_hull_meV_per_atom": 46, "magnetic_order": "none"}, "run_times": {"this_property": ["Our DFT code, r²SCAN single point with Bader charges (13 atoms, 500 k-points): 38 s on 4 vCPUs (AMD EPYC)."]}}